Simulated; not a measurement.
{"material": "amorphous Hf₅₉Bi₁₄Ba₆Te₂₁ oxide", "family": "optical oxide films and glasses", "design": {"base": "Hf", "second": "Ba", "second_percent": 6, "third": "Te", "third_percent": 21, "fourth": "Bi", "fourth_percent": 14}, "nominal_atomic_percent": {"Ba": 2.09, "Bi": 4.88, "Hf": 20.56, "O": 65.16, "Te": 7.32}, "method": "The learned potential PET-MAD-S 1.6 cooled 6 melts of about 100 atoms (starting temperature 4200 to 4500 K) at 92 to 99 K/ps, with its pressure corrected to DFT's, to 45% of their starting temperature, and then to 300 K in a few ps. r²SCAN+rVV10 then relaxed each glass's atoms and volume at 0 K. Springs kept the hot anions from pairing. So fast a quench leaves more disorder than a real glass has, and the composition may really crystallise or unmix. VASP then calculated the cells in r²SCAN+rVV10 at one k-point, without spin. A cell counts as relaxed if no force is over 0.15 eV/Å. A learned potential proposes how the ions follow a strain or a field, and directions in which it slides are pinned. That can leave one cell's modulus a fifth too high. The moduli are Voigt's averages, an upper bound. Neighbours are counted within 1.32 times the cation's usual distance to its three nearest anions, and their means are over the cations. The mean bond length averages each kind of bond's median. The formation energy is from the elements' crystals and molecules, whose runs had their own cutoff and k-meshes, with no correction. The electrons' responses are plain r²SCAN's. The spectrum is of independent electrons on a finer mesh, with the empty bands raised by HSE06's shift. Tauc's line is fitted where α is 30,000 to 200,000 per cm, and no gap is given where it ends well below the cells' lowest transitions. The index is at 633 nm, from ε∞ in a finite field, with that spectrum's dispersion.", "check_against_measurements": {"summary": "Against measurements on dense films and bulk glasses of oxides and oxynitrides, this method's mean error, and its root-mean-square error in a change, were: density 1% low and 5% (45 cases); Young's modulus 18% low and 21% (29 cases); index 1% high and 3% (34 cases); dielectric constant κ 3% low and 37% (76 cases); Tauc gap 13% low and 23% (31 cases, and 1 with no value). Over amorphous materials of all sorts, they were 1% high and 2% for 50 bond lengths, and 1% high and 13% for 53 coordination numbers. No formation energy or thermal conductivity was compared.", "properties": {"density": {"bar": "met", "least_change_taken_as_resolved": "12%"}, "Young's modulus": {"bar": "missed, with an error in a change of 21% (23% among films), against a bar of 11% and 64% for predicting no change", "least_change_taken_as_resolved": "26%"}, "refractive index": {"bar": "missed, with an error in a change of 4.1% among films, against a bar of 3.5% and 19% for predicting no change", "least_change_taken_as_resolved": "7%"}, "dielectric constant κ": {"bar": "missed, with an error in a change of 37% (45% among films), against a bar of 15% and 90% for predicting no change", "least_change_taken_as_resolved": "57%"}, "Tauc gap": {"bar": "missed, with an error in a change of 23%, against a bar of 9% and 39% for predicting no change", "least_change_taken_as_resolved": "26%"}, "mean bond length": {"bar": "missed, with an error in a change of 2.7% among films, against a bar of 2% and 22% for predicting no change", "least_change_taken_as_resolved": "4%"}, "mean coordination number": {"bar": "missed, with an error in a change of 13% (15% among films), against a bar of 10% and 69% for predicting no change", "least_change_taken_as_resolved": "17%"}}}, "density_g_per_cm3": {"mean": 7.717, "standard_error": 0.074, "cells": 6}, "youngs_modulus_gpa": {"mean": 86.642, "standard_error": 2.728, "cells": 6}, "refractive_index": {"mean": 2.076, "standard_error": 0.02, "cells": 4}, "static_dielectric_constant": {"mean": 16.761, "standard_error": 1.006, "cells": 4}, "tauc_gap_ev": {"mean": 3.925, "standard_error": 0.073, "cells": 4}, "mean_coordination": {"mean": 5.771, "standard_error": 0.06, "cells": 6}, "mean_bond_length_angstrom": {"mean": 2.159, "standard_error": 0.011, "cells": 6}, "formation_energy_ev_per_atom": {"mean": -2.833, "standard_error": 0.016, "cells": 6}, "reuss_lower_bound_on_youngs_modulus_gpa": 79.487, "neighbours": {"Ba": {"O": {"number": 8.25, "median_distance_angstrom": 2.776}}, "Bi": {"O": {"number": 5.3, "median_distance_angstrom": 2.31}}, "Hf": {"O": {"number": 6.331, "median_distance_angstrom": 2.102}}, "O": {"Ba": {"number": 0.252, "median_distance_angstrom": 2.776}, "Bi": {"number": 0.405, "median_distance_angstrom": 2.31}, "Hf": {"number": 1.997, "median_distance_angstrom": 2.102}, "Te": {"number": 0.43, "median_distance_angstrom": 1.921}}, "Te": {"O": {"number": 3.841, "median_distance_angstrom": 1.921}}}, "spectrum": {"note": "Near and below the gap it includes the defect states that so fast a quench leaves.", "photon_energy_ev": [2.9, 3.4, 3.9, 4.4, 4.9, 5.4, 5.9, 6.4, 6.9], "epsilon_2": [0.0, 0.0, 0.004, 0.228, 0.764, 1.502, 2.552, 3.516, 4.497]}, "notes_on_the_results": {"remarks": ["HSE06's highest filled and lowest empty levels at Γ, which may be a defect's, lie 3.96, 3.92, 4.29, 3.91 eV apart in the cells. It puts the six levels on each side of the gap 0.92 eV further apart, on average, than r²SCAN does.", "Tauc's line is fitted to the cells' mean r²SCAN spectrum of independent electrons, raised by that much, where α is 30,000 to 200,000 cm⁻¹. α first reaches 10,000 cm⁻¹ at 4.25 eV and 100,000 cm⁻¹ at 5.05 eV.", "The cells' own indices are 2.022, 2.103, 2.070, 2.108, and those cells' mean density is 7.704 g/cm³."]}, "run_times": ["melt and quench on the learned potential PET-MAD-S 1.6 (with VASP's single points, to correct its pressure), 6 runs (98 to 103 atoms): 7,524 to 14,434 s each on 4 vCPUs (AMD EPYC).", "r²SCAN+rVV10 relaxation in VASP, 6 runs (98 to 103 atoms): 389 to 810 s each on 16 vCPUs (AMD EPYC, Intel Xeon).", "r²SCAN response to a field in VASP, 4 runs (98 to 101 atoms): 1,085 to 3,189 s each on 16 vCPUs (AMD EPYC, Intel Xeon).", "r²SCAN+rVV10 force constants in VASP, 4 runs (98 to 101 atoms): 500 to 925 s each on 16 vCPUs (AMD EPYC, Intel Xeon).", "r²SCAN+rVV10 elastic constants in VASP, 6 runs (98 to 103 atoms): 1,249 to 3,059 s each on 16 vCPUs (AMD EPYC, Intel Xeon).", "HSE06 levels in VASP, 4 runs (98 to 101 atoms): 315 to 520 s each on 16 vCPUs (AMD EPYC, Intel Xeon).", "r²SCAN optical spectrum in VASP, 4 runs (98 to 101 atoms): 903 to 1,223 s each on 16 vCPUs (AMD EPYC).", "r²SCAN response to a field in VASP (again, by damped steps, as the Born charges had missed their sum rule), 2 runs (100 atoms): 2,678 to 3,795 s each on 16 vCPUs (AMD EPYC)."]}